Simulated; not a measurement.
{"film": "amorphous Sn–Zn oxide (Sn:Zn = 1:2)", "defect": "one H in an oxygen vacancy", "series": "Single H atoms in oxygen vacancies in amorphous Sn–Zn oxide (Sn:Zn = 1:2), from site to site", "method": "Plane-wave PAW DFT in our DFT code, at the one k-point (¼, ¼, ¼) and at the film's own fixed lattice. r²SCAN found the structures, with the middle of a smooth cutoff at 330 eV in the searches and then at 540 eV. HSE06, DD-PBE0 and HISS are single points at those structures, at 510 eV. DD-PBE0 has 1/ε∞ = 0.269 of exact exchange, by the film's calculated ε∞, and HISS is a double range-separated hybrid. An even number of electrons was relaxed without spin, and then tested for a lower magnetic state in r²SCAN, but in the hybrids only at saddles with a narrow gap. \"HSE06, relaxed\" is no single point, but has each structure converged again in HSE06. At each charge DFT relaxed starting structures about the site, and for a full shell that stayed there a learned potential proposed more. The lowest form at the site was taken, which needn't be the lowest in the cell. Where hops were searched, it then settled, step by step, into any lower minimum that it reaches with its electrons kept, either over less than 0.2 eV or, if that minimum is no hop away, by a way no higher than its lowest hop. Values are for the settled form unless they say otherwise. Only forms with the H on metal were searched, and a hydroxyl beside trapped electrons may lie lower, as one did by 1.1 eV in r²SCAN in a cell of amorphous SnO₂. Further electrons count as the defect's if a metal within 4.2 Å of the H has a good share of them, so their trap may be a new bond beside it. Some starts at −1 moved metals, an O or the H by 1 to 3 Å to make room for one, and how fast such a form arises is unknown. The learned potential followed up only the first round of those starts, and only where that gave a new or lower form. A formation energy has the Fermi level at the conduction edge, counts O from ½O₂ and H from ½H₂ at rest, and has Kumagai and Oba's correction for a charge's images. A level (q/q′) is the Fermi level at which those charges tie. Levels are counted from the same method's conduction edge in the perfect cell, with its atoms at rest, so a negative one is in the gap and a positive one in the band. That edge is at Γ, from a 2×2×2 mesh. Electrons that spread over more than a quarter of the atoms are the band's, and give no value. Atoms' shares and charges, lengths and harmonic wavenumbers are r²SCAN's. A free energy adds the ideal gas and three modes for each atom that comes or goes, and no other change in the film's vibrations or edges. To see whether the glass itself had relaxed, each full shell's form was undone, with any missing O put back in the best of up to 25 holes. A form one hop away wasn't, and may include such a gain. It's the end of one of the lowest few hops, and others may end lower. A metal counts as bonded to O and to H within 2.6 and 2.35 Å for Sn and 2.5 and 2.25 Å for Zn. A bond to O is broken or made if it passes that by 0.15 Å on both sides. Coordinates are in Å from the O, the vacant site, the H or the middle of two H.", "film's_making": "The film is modelled by 6 cubic and periodic cells of 154 atoms, with no surface and no hydrogen of their own. They're fully oxidised (Sn at +4, Zn at +2), so no cation dopes them, and they have no carriers. A learned potential cooled each from a melt, at 30 K/ps from 1,900 to 700 K, at no pressure. Its cations began mixed at random, and cells so small can't show whether they would separate. 1 more of this film's cells was dropped for beginning to crystallise. r²SCAN relaxed the cells to zero pressure, though a cube keeps a shear stress, mostly of 1 to 2 GPa, and aged them: it put a vacancy (neutral, and +2) or a proton at each O, or a hydride beside each metal atom, relaxed, undid that and relaxed again, and kept forms that were over 0.04 eV lower with no O–O or metal–metal bond. A wider search can still find lower ones. A sputtered or ALD film isn't made so, and its structure may differ.", "known_errors": "A random sample of defects was repeated, across some tens of amorphous oxides of In or Sn with various other cations. At the same structures, 34 r²SCAN levels differed in VASP by 0.03 eV, and 70 formation energies by 0.05 (root mean squares; 2 and 4% of the gap). From each method's conduction edge, 136 levels lay on average 0.53 eV higher in r²SCAN than in the RPA with G₀W₀'s edge, and 0.38 higher in HSE06 (20 and 14% of G₀W₀'s gap). DD-PBE0's and HISS's differed from the RPA's by 2 and 4% of it (root mean squares), though their gaps are 19 and 23% wider. None of those was a one-electron level, or that of a hydroxyl's own search. The following tests are of the same methods in amorphous In–Ga–Zn oxides, and not in this film. At 34 sites r²SCAN's search was repeated with twice the effort and another seed. Of their 60 forms, 49 kept their energy within 0.05 eV. Seven came out lower, by up to 0.4 eV (about 30% of r²SCAN's gap), and four higher, by up to 0.75. Forms in five compositions were relaxed again in cells eight times as large, in r²SCAN at the lower cutoff and with no new search. Some bare vacancies then gave their electrons to the band, and fell by 0.4 to 1.5 eV (30% of r²SCAN's gap or more), so the small cell can hold forms that a film wouldn't. They were all three neutral ones whose filled level lay within 0.3 eV of the conduction edge, three of 13 from there to 0.7, and seven of nine at +1 within 0.6, but none of 13 deeper forms. With electrons kept at the defect, 39 levels moved by 0.05 eV (root mean square; 4% of that gap), and 81 formation energies by 0.06, but 20 others, in which more than five atoms move over 0.5 Å, by 0.18 (15%). Those tests were made before starts that rearrange the film were added at −1. With about twice the starts, that form's energy then stayed within 0.05 eV at 11 of 16 sites, fell at two, by up to 0.7 eV (about half of r²SCAN's gap), and rose at three, by up to 0.5. In cells eight times as large, 20 forms with two electrons trapped beside one H were relaxed again too. Five of the nine whose filled level lay over r²SCAN's conduction edge or within 0.3 eV of it gave them to the band, but none of 11 deeper ones. With their electrons kept, their levels moved by 0.05 eV (root mean square; 3% of r²SCAN's gap).", "lab_check": "Nothing that this method gives for defects in this film has been checked against measurements. Against six measured amorphous oxides with Sn or Mg, HSE06's gaps were on average 31% too narrow, and HISS's and DD-PBE0's 12 and 15% off (root mean squares). What follows is of the same method in oxides of In, Ga and Zn alone. We found no measured thermodynamic level or formation energy of this defect in an amorphous film, so those and their trends with composition are unchecked. In crystalline ZnO, r²SCAN makes H on an O site a shallow donor, as is observed. Five of hydrogen's harmonic wavenumbers in crystalline ZnO and In₂O₃ were 5.3% from measured ones in r²SCAN (root mean square, with the stretches' anharmonicity taken out), which just misses our bar of 5%. This defect's two were 8% low and 5% high. HSE06's gap of amorphous InGaZnO₄ is 21% under measured ones, and DD-PBE0's and HISS's are 8 to 9% over.", "cell": {"atoms": "Sn22 Zn44 O88", "side_Å": 12.42, "film's_density_g/cm³": 5.98}, "site": "cell 6, site 82 (Sn2Zn2), an O that was chosen at random, apart from its cell's others", "that_O_in_the_perfect_film": {"its_metals_(and_how_many_O_each_has)": "Sn at 2.02 Å (6 O), Zn at 2.04 Å (4 O), Zn at 2.06 Å (4 O), Sn at 2.13 Å (6 O)", "Bader_charge_e": -1.3, "electron's_potential_energy_over_the_mean_at_O_eV": -0.42, "atoms_within_3.5_Å_xyz": "O 0.00 0.00 0.00; Sn 0.06 1.53 -1.32; Zn -1.23 -0.39 1.57; Zn -0.11 -1.92 -0.73; Sn 2.08 -0.13 0.46; O 1.77 -1.52 -1.06; O -0.64 -2.22 1.20; O 2.11 1.16 -1.20; O -0.18 2.76 0.37; O -2.65 0.79 0.99; O 1.80 -1.03 2.33; O 0.09 0.50 -3.10; O 2.20 1.54 1.76; O -1.94 2.08 -1.49; O -0.65 0.47 3.15; Zn 1.99 -0.39 -2.78"}, "cell's_gap_eV": {"r²SCAN": 1.21, "HSE06": 2.34, "DD-PBE0": 3.22, "HISS": 3.26, "HSE06, relaxed": 2.4}, "calculated_static_permittivity_in_the_correction": 14.5, "charges": [{"charge": "+1", "starting_structures": "28", "hydrogen_is": "H on metal", "hydrogen": [{"nearest_O_Å": 2.637, "its_metals": "Zn at 1.69 Å (3 O), Sn at 1.86 Å (5 O)", "Bader_charge_e": -0.44}], "from_the_chosen_site_Å": 1.0, "film's_change": {"furthest_move": "Zn by 0.86 Å", "move_over_0.5_Å": "2 Zn", "bonds_broken": "2 Zn–O", "bonds_made": "2 Zn–O"}, "atoms_within_3.5_Å_xyz": "H 0.00 0.00 0.00; Zn 0.36 -1.65 0.02; Sn 0.65 1.60 -0.67; O -1.91 0.75 1.66; O 2.28 -1.33 -0.16; O 0.84 0.65 -2.47; O -1.31 2.26 -0.79; O -0.02 -1.99 1.95; O 0.47 2.55 1.19; O 2.68 1.22 -0.36; Zn -0.93 -0.48 2.83; O -2.46 -1.90 0.62; Sn 2.93 -0.02 1.26; Zn -2.06 -2.16 -1.35; Zn 2.64 -0.25 -2.07; O -0.51 -3.33 -0.50; Sn -1.71 2.72 1.17; O -3.19 -0.06 -1.27; O -0.86 -1.81 -2.84", "H's_wavenumbers_cm⁻¹": [1660, 941, 549], "formation_energy_eV": {"r²SCAN": 3.14, "HSE06": 3.24, "DD-PBE0": 3.65, "HISS": 3.92, "HSE06, relaxed": 3.28}, "of_which_the_images'_correction_in_r²SCAN_eV": 0.08, "a_lower_form_one_hop_away": {"hop": "from H on metal to a hydroxyl", "barrier_in_r²SCAN_eV": 1.41, "formation_energy_eV": {"r²SCAN": 2.83, "HSE06": 2.83, "DD-PBE0": 3.26, "HISS": 3.66, "HSE06, relaxed": 2.88}}, "to_add_for_a_free_energy_eV": {"for its O, against 0.2 bar of O₂": {"100 °C": -0.4}, "for its H, against 0.05 bar of H₂": {"100 °C": 0.31}, "note": "Those two gases can't be in equilibrium together. In H₂, water sets a far lower potential for O, which wasn't calculated."}}, {"charge": "0", "starting_structures": "11, of which 8 gave electrons to the conduction band", "hydrogen_is": "H on metal", "hydrogen": [{"nearest_O_Å": 2.524, "its_metals": "Sn at 1.79 Å (5 O), Zn at 1.88 Å (3 O)", "Bader_charge_e": -0.46}], "trapped_electrons": {"of_the_highest_filled_level": "Sn with 5 O has 23% (and gains 0.50 e), Zn with 3 O has 6% (and gains 0.07 e)", "closest_of_those_metals": "Sn–Zn at 3.56 Å, against 3.51 in the perfect film"}, "from_the_chosen_site_Å": 0.69, "film's_change": {"furthest_move": "Zn by 0.81 Å", "move_over_0.5_Å": "1 Zn", "bonds_broken": "1 Zn–O", "bonds_made": "1 Zn–O"}, "trapped_electrons'_Kohn–Sham_level_eV": {"r²SCAN": 0.2, "HSE06": -0.28, "DD-PBE0": -1.07, "HISS": -0.81, "HSE06, relaxed": -0.47}, "formation_energy_eV": {"r²SCAN": 4.3, "HSE06": 4.24, "DD-PBE0": 4.29, "HISS": 4.65, "HSE06, relaxed": 4.23}}, {"charge": "−1", "starting_structures": "63, of which 26 gave electrons to the conduction band, 4 trapped their charge elsewhere in the film and 2 went to another place or bonding", "hydrogen_is": "H on metal", "hydrogen": [{"nearest_O_Å": 2.628, "its_metals": "Zn at 1.72 Å (3 O), Sn at 1.87 Å (5 O)", "Bader_charge_e": -0.45}], "trapped_electrons": {"of_the_highest_filled_level": "Sn with 5 O has 27% (and gains 0.92 e)"}, "from_the_chosen_site_Å": 1.27, "film's_change": {"furthest_move": "Zn by 0.85 Å", "move_over_0.5_Å": "2 Zn", "bonds_broken": "1 Zn–O", "bonds_made": "2 Zn–O"}, "atoms_within_3.5_Å_xyz": "H 0.00 0.00 0.00; Zn 0.57 -1.61 0.16; Sn 0.81 1.61 -0.48; O 0.91 0.74 -2.35; O -1.17 2.32 -0.59; O -1.76 0.82 1.89; O 2.40 -1.36 -0.34; O 0.16 -1.94 2.12; O 0.63 2.62 1.36; Zn -1.90 -2.08 -1.10; O -2.32 -1.84 0.88; Zn -0.69 -0.40 2.99; O 2.84 1.30 -0.36; Zn -0.92 0.10 -3.05; Sn 2.85 -0.01 1.46; O -3.03 -0.01 -1.04; O -0.73 -1.76 -2.62; O -0.38 -3.30 -0.30; Zn 2.80 -0.19 -1.90; Sn -1.54 2.77 1.37", "H's_wavenumbers_cm⁻¹": [1508, 971, 635], "trapped_electrons'_Kohn–Sham_level_eV": {"r²SCAN": 0.34, "HSE06": -0.09, "DD-PBE0": -0.84, "HISS": -0.47}, "formation_energy_eV": {"r²SCAN": 4.39, "HSE06": 4.16, "DD-PBE0": 3.86, "HISS": 4.37}, "of_which_the_images'_correction_in_r²SCAN_eV": 0.1, "to_add_for_a_free_energy_eV": {"for its O, against 0.2 bar of O₂": {"100 °C": -0.4}, "for its H, against 0.05 bar of H₂": {"100 °C": 0.31}, "note": "Those two gases can't be in equilibrium together. In H₂, water sets a far lower potential for O, which wasn't calculated."}}], "level_(+1/−1)_from_the_conduction_edge_eV": {"r²SCAN": 0.63, "HSE06": 0.46, "DD-PBE0": 0.1, "HISS": 0.22}, "that_level_with_the_lower_forms_one_hop_away_eV": {"r²SCAN": 0.78, "HSE06": 0.66, "DD-PBE0": 0.3, "HISS": 0.35}, "stable_charge_at_the_conduction_edge,_before_any_hop": {"r²SCAN": "+1", "HSE06": "+1", "DD-PBE0": "+1", "HISS": "+1"}, "those_methods_agree_on_it": true, "formation_energy_of_this_site's_vacancy_with_no_H,_before_any_settling_elsewhere,_by_charge_eV": {"+2": {"r²SCAN": 3.62, "HSE06": 3.95, "DD-PBE0": 4.77, "HISS": 5.12, "HSE06, relaxed": 4.05}, "0": {"r²SCAN": 3.59, "HSE06": 3.45, "DD-PBE0": 3.52, "HISS": 3.98, "HSE06, relaxed": 3.45}}, "energy_of_filling_it_from_H₂,_for_each_H,_with_electrons_at_the_conduction_edge_eV": {"from charge 0 to +1": {"r²SCAN": -0.45, "HSE06": -0.21, "DD-PBE0": 0.13, "HISS": -0.06, "HSE06, relaxed": -0.17}, "from charge +2 to +1": {"r²SCAN": -0.49, "HSE06": -0.71, "DD-PBE0": -1.11, "HISS": -1.2, "HSE06, relaxed": -0.76}}, "notes": ["At charge 0, in r²SCAN, HSE06 and relaxed HSE06, the highest filled level lies over the conduction edge or within 0.6 eV of it, so in a larger cell the band may take its electrons.", "At charge −1, in r²SCAN and HSE06, the highest filled level lies over the conduction edge or within 0.3 eV of it, so in a larger cell the band may take its electrons.", "At charge −1, relaxing in HSE06 led to another structure, with a move of 0.7 Å, so that has no value.", "At charge −1, a start whose charge was trapped further off, and so doesn't count as this defect's, lay 0.8 eV lower in the search."], "note_on_the_runs": "A run of rough relaxations has up to four, with the time of all and the steps of the longest.", "run_times": ["rough r²SCAN relaxations of a search, in our DFT code, 39 runs (154 atoms): 63 to 1,394 s each on 4 vCPUs (AMD EPYC, Intel Xeon).", "relaxations with a learned potential, and not DFT (154 atoms): 6 s on one shared H100.", "r²SCAN relaxation and single point, in our DFT code, 6 runs (154 atoms): 129 to 443 s each on 8 vCPUs (AMD EPYC, Intel Xeon).", "single points in HSE06, DD-PBE0, HISS, with the search for lower states, in our DFT code, 4 runs (154 atoms): 36 to 103 s each on one H100.", "HSE06 relaxation and single point, in our DFT code, 4 runs (154 atoms): 22 to 46 s each on one H100.", "r²SCAN force constants by finite differences, in our DFT code, 3 runs (154 atoms): 175 to 285 s each on 8 vCPUs (AMD EPYC, Intel Xeon).", "the molecule O₂ in each method, in our DFT code (2 atoms): 188 s on 8 vCPUs (Intel Xeon).", "the molecule H₂ in each method, in our DFT code (2 atoms): 237 s on 8 vCPUs (Intel Xeon).", "single points in r²SCAN, HSE06, DD-PBE0, HISS, with the search for lower states, in our DFT code (154 atoms): 2,787 s on 32 vCPUs (AMD EPYC).", "single points in HSE06, with the search for lower states, in our DFT code (154 atoms): 1,422 s on 32 vCPUs (AMD EPYC)."]}